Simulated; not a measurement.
{"formula": "Fe3Co3Si2", "space_group": "R3m", "property": "Bader charges", "method": {"name": "r²SCAN, with Bader's analysis of the density", "program": "our DFT code", "known_error": "In our tests on over 100 crystals, our DFT code's and VASP's mean charges of an element differed by 0.01 e in the median, and by about 0.3 e at most, in perchlorates, where our DFT code's match a calculation with all the electrons."}, "notes": ["Sites are numbered by element in the order of the structure's list, and are given only where an element's atoms differ by 0.05 e or more.", "A Bader charge is not an oxidation state: in a salt it's usually smaller, and in an alloy it also counts how the atoms share the space.", "Our own script averages the atoms' charges, and gives any maximum of the density on a bond between two like atoms of a non-metal or metalloid to those atoms.", "Electrons between the atoms, as in an electride, count as an atom's unless the density has a maximum there.", "The remaining notes are on the crystal's structure and ground state.", "r²SCAN can give a metal moments that are too large, or that the real one lacks, and can choose the wrong order."], "values": {"mean_charges_e": {"Fe": 0.23, "Co": -0.29, "Si": 0.09}, "charges_of_unlike_sites_e": {"Fe1": 0.44, "Fe2": -0.16, "Fe3": 0.41, "Si1": 0.12, "Si2": 0.06}, "mean_basin_volumes_Å3": {"Fe": 10.1, "Co": 11.0, "Si": 11.7}}, "structure": {"cell": {"a": 3.943, "c": 19.337}, "sites": [["Fe", "3a", 0, 0, 0], ["Fe", "3a", 0, 0, 0.1241], ["Fe", "3a", 0, 0, 0.4988], ["Co", "3a", 0, 0, 0.373], ["Co", "3a", 0, 0, 0.6244], ["Co", "3a", 0, 0, 0.8755], ["Si", "3a", 0, 0, 0.2483], ["Si", "3a", 0, 0, 0.7504]], "relaxed_in": "r²SCAN", "starting_structure": "a calculated one from the Materials Project"}, "ground_state": {"method": "r²SCAN", "program": "our DFT code", "energy_above_hull_meV_per_atom": 0, "magnetic_order": "ferromagnetic"}, "run_times": {"this_property": ["Our DFT code, r²SCAN single point with Bader charges (8 atoms, 1,323 k-points, spin-polarised): 23 s on 16 vCPUs (AMD EPYC)."]}}